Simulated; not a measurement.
{"formula": "C10H14FN5O5", "space_group": "P2_1", "property": "refractive index and optical absorption", "method": {"name": "r²SCAN+rVV10 by independent particles, moved to HSE06's gap, without excitons, local fields, phonons or spin–orbit coupling", "program": "dft", "known_error": "In our tests on three crystals of molecules or rare-gas atoms the refractive index was 6 to 9% too high, partly because their relaxed cells are denser than the measured ones."}, "notes": ["Local fields, which are strong in a molecule or a molecular ion, would lower the index most along its bonds, and can halve the birefringence, though they hardly changed a carbonate's.", "The onsets rest on HSE06's gap, which is too narrow in such crystals, and leave out excitons, which lower a real edge and so take back much of that error, or reverse it. In our two tests, that gap lay 0.3 and 0.4 eV above the measured edge of absorption.", "Coordinates of k are in the reciprocal axes of the conventional cell.", "The remaining notes are on the crystal's structure and ground state.", "In a crystal of molecules, the gap in r²SCAN+rVV10 was typically 35 to 45% narrower than by G₀W₀ in our tests."], "structure": {"cell": {"a": 7.336, "b": 6.205, "c": 13.706, "beta": 103.7}, "sites": [["C", "2a", 0.0403, 0, 0.4096], ["C", "2a", 0.0672, 0.4715, 0.0775], ["C", "2a", 0.0667, 0.8592, 0.3221], ["C", "2a", 0.0873, 0.0298, 0.2452], ["C", "2a", 0.1271, 0.9679, 0.0738], ["C", "2a", 0.1617, 0.1973, 0.4026], ["C", "2a", 0.2497, 0.958, 0.927], ["C", "2a", 0.3569, 0.1934, 0.4717], ["C", "2a", 0.3911, 0.958, 0.1957], ["C", "2a", 0.4429, 0.9481, 0.1078], ["H", "2a", 0.0514, 0.5793, 0.7987], ["H", "2a", 0.0469, 0.2448, 0.7057], ["H", "2a", 0.0883, 0.9139, 0.481], ["H", "2a", 0.0883, 0.3439, 0.4164], ["H", "2a", 0.2257, 0.4433, 0.5918], ["H", "2a", 0.2597, 0.4498, 0.2093], ["H", "2a", 0.2732, 0.7972, 0.6647], ["H", "2a", 0.3544, 0.4665, 0.104], ["H", "2a", 0.3536, 0.9379, 0.7606], ["H", "2a", 0.3519, 0.1185, 0.6144], ["H", "2a", 0.4213, 0.0355, 0.4686], ["H", "2a", 0.4416, 0.3115, 0.443], ["H", "2a", 0.4215, 0.4364, 0.9092], ["H", "2a", 0.4731, 0.9583, 0.2719], ["O", "2a", 0.1484, 0.5666, 0.606], ["O", "2a", 0.1836, 0.2035, 0.3017], ["O", "2a", 0.3517, 0.2486, 0.5713], ["O", "2a", 0.3524, 0.9214, 0.689], ["O", "2a", 0.3898, 0.9519, 0.8911], ["N", "2a", 0.0488, 0.4758, 0.9765], ["N", "2a", 0.0729, 0.968, 0.8741], ["N", "2a", 0.1956, 0.9693, 0.1746], ["N", "2a", 0.2415, 0.4714, 0.1345], ["N", "2a", 0.2784, 0.954, 0.0323], ["F", "2a", 0.2337, 0.7434, 0.352]], "relaxed_in": "r²SCAN+rVV10", "starting_structure": "a measured one from the Crystallography Open Database"}, "values": {"refractive_index_at_long_wavelengths": 1.68, "electronic_permittivity": 2.83, "refractive_index_at_589_nm": 1.71, "refractive_index_at_589_nm_by_polarisation": {"along b": 1.53, "at 32° from c": 1.77, "at 46° from a": 1.83}, "birefringence_at_long_wavelengths": 0.267, "birefringence_at_589_nm": 0.303, "abbe_number": 30, "onset_of_direct_absorption_at_1_per_μm_eV": 4.85, "onset_above_band_gap_eV": 0.0, "onset_of_direct_absorption_at_10_per_μm_eV": 4.85, "direct_absorption_at_589_nm_per_μm": 0, "efficiency_of_an_ideal_solar_cell_0.5_μm_thick_by_direct_absorption_percent": 0.0}, "ground_state": {"method": "r²SCAN+rVV10", "program": "dft", "energy_above_hull_meV_per_atom": 219, "magnetic_order": "none"}, "notes_on_the_results": {"notes": ["Every transition is moved up by 0.80 eV, which makes the least direct gap 4.85 eV, as in HSE06. That is also its band gap.", "The transition across r²SCAN+rVV10's least direct gap, at the zone-boundary point k = (0.5, 0, −0.5), is allowed: its Kane energy 2|p|²/m is 1.79 eV, as a mean over polarisations.", "Some polarisation reaches 1 per μm at 4.85 eV, and at 4.97 eV all of them do, a spread of 0.13 eV. The first polarisation lies at 43° from c and the last along b, 90° apart.", "Up to 12 eV, the mean ε₂, smoothed by 0.1 eV, has peaks of 3.4 at 5.1 eV, 2.0 at 6.1 eV and 1.5 at 8.4 eV."]}, "run_times": {"this_property": ["HSE06 single point with band energies (70 atoms, 12 k-points, bands at 6 k-points): 54 s on 16 vCPUs (Intel Xeon).", "r²SCAN+rVV10 single point with independent-particle optics (70 atoms, 32 k-points, 16-point k-mesh for the optics, 272 bands, k·p interpolation between the k-points): 69 s on 16 vCPUs (Intel Xeon).", "r²SCAN+rVV10 single point with independent-particle optics (70 atoms, 32 k-points, 1 k-point for the optics, 101 empty bands): 50 s on 16 vCPUs (Intel Xeon).", "Together these used 46 vCPU-minutes."]}}